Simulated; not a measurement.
{"material": "Pbam Ti₉Se₂(010) on Fm-3m Ir₂P(111)", "family": "joints between two conductors", "design": {"substrate": "Ir2P", "film": "Ti9Se2", "fit": 1}, "method": "One abrupt interface between two stoichiometric slabs in vacuum, at 0 K, with the film strained to the substrate. Indices are on the axes of each space group's standard setting. Each crystal was relaxed beforehand in r²SCAN+rVV10 in VASP. The learned potential PET-MAD ranked its faces and endings, and with D3 chose the arrangement, and but for magnetic metals and some other magnets set the film's thinning and inner displacements and each slab's far face, which DFT holds as they are. r²SCAN+rVV10 in our DFT code (PAW, 480 eV, dipole correction) relaxed up to 6 Å on each side of the interface, and the same atoms of each slab alone, for up to three pairs of endings. The values are those of the pair with the highest work of separation less the cost of its two cuts, which is the potential's less what the bare slabs gain in DFT.", "check_against_measurements": {"summary": "The works were compared with published values for 30 pairs. The 6 pairs of solid elements, whose values rest on estimated surface energies, were 0.27 J/m² off (root mean square), but the 24 of a metal on a carbide, nitride or boride, mostly measured as liquid drops and then raised by 28% (the median by which the solid metals' calculated surface energies exceed their liquids' measured surface tensions), were 1.3 J/m² too high on average, and their differences hardly beat predicting none (1.15 against 1.26 J/m²). The work functions of 41 faces, nearly all of elements, were 0.31 eV off, and 0.11 eV too low on average. Works between other compounds, and the distance, are unchecked. About a fifth of the library was added after this comparison: most of its magnets, ordered alloys and semimetals, every crystal of over 24 atoms, and those with Pr, Nd or a noble gas.", "properties": {"work of separation": {"bar": "missed, with an error in a change of 1.18 J/m², against a bar of 0.45 and 1.44 for predicting no change", "least_change_taken_as_resolved": "1.45 J/m²"}, "contact potential": {"bar": "missed, with an error in a change of 0.41 eV, against a bar of 0.30 and 0.82 for predicting no change", "least_change_taken_as_resolved": "0.45 eV"}}}, "warnings": ["Nothing tests how far the two crystals would react in time, or whether this interface could be grown. Other faces, endings or oxygen contents can give very different values."], "substrate": {"formula": "Ir2P", "space_group": "Fm-3m", "lattice_lengths_A": [5.531, 5.531, 5.531], "face": "(111)", "cells_in_the_ending": 1, "outer_planes_before_relaxing": "Ir, P at 0.8 Å, Ir at 1.6 Å", "on_the_relaxed_bare_face": "each element's outermost atom lies at a depth of 0.0 Å for Ir and 0.7 Å for P", "bare_work_function_eV": 5.06}, "film": {"formula": "Ti9Se2", "space_group": "Pbam", "lattice_lengths_A": [6.796, 15.381, 3.469], "face": "(010)", "cells_in_the_ending": 1, "outer_planes_before_relaxing": "TiSe, Ti at 1.1 Å, Ti at 2.0 Å, Ti at 2.4 Å", "on_the_relaxed_bare_face": "each element's outermost atom lies at a depth of 0.0 Å for Se and 0.2 Å for Ti", "note": "The lattice lengths are the unstrained crystal's, and the bare levels the strained film's.", "bare_work_function_eV": 4.03}, "fit": "4 cells of Ti₉Se₂(010) on 7 of Ir₂P(111), with [001] along [1-21], in 92.7 Å² and 172 atoms; the film is strained by +0.7% and −2.4% in the plane and +1.1% along its normal", "values": {"work_of_separation_J_per_m2": 3.23, "shortest_distance_across_A": 2.38, "contact_potential_eV": -1.03}, "standard_errors": {}, "definitions": {"work_of_separation_J_per_m2": "The energy to part the interface into two relaxed slabs, with the film still strained.", "shortest_distance_across_A": "The shortest distance between an atom of the substrate and one of the film.", "contact_potential_eV": "The film's work function less the substrate's, on the bare faces that join."}, "search": ["the learned potential PET-MAD, with D3's dispersion, relaxed 32 placings, and has a work of separation of 3.55 J/m² for this one", "Ir₂P ends, before relaxing and in one cell of its face, in Ir, P at 0.8 Å, Ir at 1.6 Å", "Ti₉Se₂ ends, before relaxing and in one cell of its face, in TiSe, Ti at 1.1 Å, Ti at 2.0 Å, Ti at 2.4 Å"], "other_endings": [], "bonding": "shortest distance across 2.38 Å (Se–Ir, the film's atom first); contacts within 1.17 times their covalent radii and 0.7 Å of both atoms' shortest: Se–Ir 4.3 per nm² at 2.38–2.65 Å, Ti–Ir 14.0 per nm² at 2.44–3.04 Å, Ti–P 6.5 per nm² at 2.74–3.07 Å", "structure": {"cell_A": [[0.0, 6.774, 0.0], [-13.688, -3.387, 0.0], [0.0, 0.0, 40.32]], "symbols": "Ir P Ir Ir P Ir Ir P Ir Ir P Ir Ir P Ir Ir P Ir Ir P Ir Ir P Ir Ir P Ir Ir P Ir Ir P Ir Ir P Ir Ir P Ir Ir P Ir Ir P Ir Ir P Ir Ir P Ir Ir P Ir Ir P Ir Ir P Ir Ir P Ir Ir P Ir Ir P Ir Ir P Ir Ir P Ir Ir P Ir Ir P Ir Ir P Ir Ti Se Ti Ti Ti Ti Ti Ti Ti Se Ti Ti Se Ti Ti Ti Ti Ti Ti Ti Se Ti Ti Se Ti Ti Ti Ti Ti Ti Ti Se Ti Ti Se Ti Ti Ti Ti Ti Ti Ti Se Ti Ti Se Ti Ti Ti Ti Ti Ti Ti Se Ti Ti Se Ti Ti Ti Ti Ti Ti Ti Se Ti Ti Se Ti Ti Ti Ti Ti Ti Ti Se Ti Ti Se Ti Ti Ti Ti Ti Ti Ti Se Ti", "substrate_atoms": 84, "positions_from_the_learned_potential_A": [[-11.73, 2.25, 6.79], [-7.82, -0.0, 7.45], [-9.77, 1.13, 8.35], [-7.82, -0.0, 9.89], [-9.78, 1.13, 10.71], [-11.73, 2.26, 11.5], [-9.78, 1.12, 13.1], [-11.74, 2.26, 13.88], [-7.81, -0.01, 14.71], [-11.72, 2.26, 16.26], [-11.71, 0.0, 17.02], [-9.71, 1.12, 17.84], [-7.82, 2.25, 6.79], [-3.91, -0.0, 7.45], [-5.86, 1.13, 8.35], [-3.91, -0.0, 9.89], [-5.87, 1.13, 10.71], [-7.82, 2.26, 11.5], [-5.86, 1.13, 13.1], [-7.82, 2.25, 13.88], [-3.92, 0.01, 14.7], [-7.82, 2.27, 16.26], [-7.8, -0.03, 17.14], [-5.87, 1.15, 17.81], [-9.77, -1.13, 6.79], [-5.86, 3.38, 7.45], [-7.82, 4.51, 8.35], [-5.87, 3.39, 9.89], [-7.82, 4.52, 10.71], [-9.78, -1.13, 11.5], [-7.82, 4.52, 13.1], [-9.77, -1.13, 13.87], [-5.86, 3.4, 14.67], [-9.77, -1.13, 16.24], [-9.79, 3.38, 17.04], [-7.92, 4.51, 17.89], [-3.91, 2.25, 6.79], [-13.68, 3.38, 7.45], [-1.95, 1.13, 8.35], [-13.69, 3.39, 9.89], [-1.96, 1.13, 10.71], [-3.91, 2.26, 11.5], [-1.96, 1.13, 13.11], [-3.9, 2.27, 13.88], [-0.01, 0.01, 14.7], [-3.91, 2.28, 16.29], [-3.91, 0.05, 17.06], [-1.99, 1.14, 17.97], [-5.86, -1.13, 6.79], [-1.95, 3.38, 7.45], [-3.91, 4.51, 8.35], [-1.95, 3.39, 9.89], [-3.91, 4.52, 10.71], [-5.87, -1.13, 11.5], [-3.91, 4.53, 13.1], [-5.87, -1.12, 13.88], [-1.96, 3.39, 14.73], [-5.87, -1.16, 16.31], [-5.91, 3.38, 17.02], [-3.86, 4.56, 17.88], [-13.69, -1.13, 6.79], [-9.77, 3.38, 7.45], [-11.73, -2.26, 8.35], [-9.78, 3.39, 9.89], [-11.73, -2.26, 10.71], [0.0, 2.26, 11.5], [-11.74, -2.26, 13.1], [-0.02, 2.26, 13.89], [-9.77, 3.38, 14.67], [-0.04, 2.25, 16.3], [-0.02, 0.03, 17.09], [-11.68, -2.24, 17.8], [-1.95, 5.64, 6.79], [-11.73, -0.0, 7.45], [-13.68, 1.13, 8.35], [-11.73, -0.0, 9.89], [-13.69, 1.13, 10.71], [-1.96, 5.64, 11.5], [-0.01, 4.52, 13.1], [-1.96, 5.64, 13.9], [-11.74, -0.01, 14.68], [-1.97, 5.66, 16.29], [-1.96, 3.37, 17.2], [-0.05, 4.55, 17.8], [-0.37, 2.83, 33.43], [-9.21, -2.25, 33.53], [-11.88, -2.25, 32.67], [-9.8, -0.55, 31.67], [-0.7, 1.14, 31.37], [-12.43, -0.56, 30.56], [-10.52, -2.25, 29.58], [-1.44, 2.83, 29.28], [-13.07, -2.24, 28.33], [-2.02, 1.14, 27.46], [-10.89, -0.57, 27.25], [-0.62, 2.82, 26.01], [-12.28, -2.25, 25.8], [-9.65, -2.25, 24.92], [-11.68, -0.57, 24.03], [-0.31, 1.13, 23.63], [-2.01, 2.95, 22.43], [-10.77, -2.25, 22.04], [-13.11, -0.47, 21.66], [-1.42, 1.14, 20.38], [-12.53, -2.26, 20.05], [-10.46, -0.61, 19.61], [-7.21, -0.55, 33.43], [-2.37, 4.53, 33.53], [-5.03, 4.53, 32.67], [-2.96, -0.55, 31.67], [-7.54, 4.52, 31.37], [-5.59, -0.56, 30.56], [-3.68, 4.53, 29.58], [-8.28, -0.56, 29.28], [-6.23, 4.53, 28.33], [-8.86, 4.52, 27.46], [-4.04, -0.57, 27.25], [-7.47, -0.57, 26.01], [-5.44, 4.53, 25.8], [-2.8, 4.53, 24.92], [-4.83, -0.56, 24.04], [-7.18, 4.51, 23.68], [-8.87, -0.44, 22.43], [-4.02, 4.51, 22.08], [-6.25, -0.58, 21.73], [-8.2, 4.54, 20.37], [-5.61, 4.53, 19.95], [-3.67, -0.46, 19.73], [-0.37, 6.22, 33.43], [-9.21, 1.14, 33.53], [-11.88, 1.14, 32.67], [-9.8, 2.84, 31.67], [-0.7, 4.52, 31.37], [-12.43, 2.83, 30.56], [-10.52, 1.14, 29.58], [-1.44, 6.22, 29.28], [-13.07, 1.15, 28.33], [-2.02, 4.52, 27.46], [-10.89, 2.82, 27.25], [-0.62, 6.21, 26.01], [-12.28, 1.14, 25.8], [-9.65, 1.14, 24.92], [-11.68, 2.84, 24.03], [-0.23, 4.52, 23.76], [-2.03, 6.08, 22.42], [-10.86, 1.13, 22.08], [-13.11, 2.74, 21.68], [-1.44, 4.49, 20.0], [-12.41, 1.15, 19.88], [-10.44, 2.87, 19.64], [-7.21, 2.83, 33.43], [-2.37, 1.14, 33.53], [-5.03, 1.14, 32.67], [-2.96, 2.84, 31.67], [-7.54, 1.14, 31.37], [-5.59, 2.83, 30.56], [-3.68, 1.14, 29.58], [-8.28, 2.83, 29.28], [-6.23, 1.15, 28.33], [-8.86, 1.14, 27.46], [-4.04, 2.82, 27.25], [-7.47, 2.82, 26.01], [-5.44, 1.14, 25.8], [-2.8, 1.14, 24.92], [-4.84, 2.83, 24.04], [-7.08, 1.14, 23.75], [-8.88, 2.69, 22.4], [-3.89, 1.14, 22.14], [-6.26, 2.87, 21.72], [-8.14, 1.08, 19.96], [-5.58, 1.16, 20.14], [-3.64, 2.73, 19.65]], "relaxed_positions_A": [[-11.73, 2.25, 6.79], [-7.82, -0.0, 7.45], [-9.77, 1.13, 8.35], [-7.82, -0.0, 9.89], [-9.78, 1.13, 10.71], [-11.73, 2.26, 11.5], [-9.78, 1.12, 13.11], [-11.75, 2.25, 13.89], [-7.8, -0.01, 14.74], [-11.72, 2.23, 16.3], [-11.73, -0.01, 17.02], [-9.7, 1.12, 17.92], [-7.82, 2.25, 6.79], [-3.91, -0.0, 7.45], [-5.86, 1.13, 8.35], [-3.91, -0.0, 9.89], [-5.87, 1.13, 10.71], [-7.82, 2.26, 11.5], [-5.87, 1.13, 13.11], [-7.82, 2.25, 13.89], [-3.94, 0.02, 14.74], [-7.83, 2.27, 16.29], [-7.8, -0.03, 17.15], [-5.9, 1.16, 17.83], [-9.77, -1.13, 6.79], [-5.86, 3.38, 7.45], [-7.82, 4.51, 8.35], [-5.87, 3.39, 9.89], [-7.82, 4.52, 10.71], [-9.78, -1.13, 11.5], [-7.82, 4.51, 13.1], [-9.77, -1.13, 13.88], [-5.85, 3.4, 14.68], [-9.78, -1.12, 16.28], [-9.79, 3.38, 17.04], [-7.97, 4.51, 17.96], [-3.91, 2.25, 6.79], [-13.68, 3.38, 7.45], [-1.95, 1.13, 8.35], [-13.69, 3.39, 9.89], [-1.96, 1.13, 10.71], [-3.91, 2.26, 11.5], [-1.96, 1.12, 13.11], [-3.9, 2.26, 13.9], [-0.01, 0.01, 14.73], [-3.91, 2.3, 16.36], [-3.9, 0.05, 17.1], [-1.96, 1.13, 18.05], [-5.86, -1.13, 6.79], [-1.95, 3.38, 7.45], [-3.91, 4.51, 8.35], [-1.95, 3.39, 9.89], [-3.91, 4.52, 10.71], [-5.87, -1.13, 11.5], [-3.9, 4.53, 13.11], [-5.87, -1.12, 13.9], [-1.96, 3.38, 14.75], [-5.86, -1.18, 16.37], [-5.92, 3.37, 17.02], [-3.84, 4.57, 17.98], [-13.69, -1.13, 6.79], [-9.77, 3.38, 7.45], [-11.73, -2.26, 8.35], [-9.78, 3.39, 9.89], [-11.73, -2.26, 10.71], [0.0, 2.26, 11.5], [-11.74, -2.27, 13.1], [-0.02, 2.26, 13.9], [-9.78, 3.38, 14.69], [-0.03, 2.24, 16.36], [-0.01, -0.0, 17.09], [-11.66, -2.26, 17.84], [-1.95, 5.64, 6.79], [-11.73, -0.0, 7.45], [-13.68, 1.13, 8.35], [-11.73, -0.0, 9.89], [-13.69, 1.13, 10.71], [-1.96, 5.64, 11.5], [-0.02, 4.52, 13.11], [-1.96, 5.65, 13.92], [-11.76, -0.02, 14.69], [-1.98, 5.66, 16.32], [-1.96, 3.37, 17.2], [-0.08, 4.55, 17.86], [-0.36, 2.76, 33.52], [-9.21, -2.31, 33.62], [-11.87, -2.32, 32.76], [-9.8, -0.62, 31.76], [-0.7, 1.07, 31.46], [-12.43, -0.63, 30.65], [-10.52, -2.32, 29.67], [-1.43, 2.76, 29.38], [-13.07, -2.31, 28.43], [-2.01, 1.07, 27.55], [-10.88, -0.64, 27.34], [-0.62, 2.75, 26.11], [-12.28, -2.32, 25.89], [-9.65, -2.32, 25.02], [-11.64, -0.63, 24.08], [-0.29, 1.06, 23.69], [-1.94, 2.85, 22.53], [-10.74, -2.32, 22.13], [-13.07, -0.53, 21.76], [-1.36, 1.09, 20.43], [-12.48, -2.32, 20.12], [-10.4, -0.71, 19.56], [-7.21, -0.62, 33.52], [-2.37, 4.46, 33.62], [-5.03, 4.46, 32.76], [-2.95, -0.62, 31.76], [-7.54, 4.46, 31.46], [-5.59, -0.63, 30.65], [-3.67, 4.46, 29.67], [-8.28, -0.62, 29.38], [-6.23, 4.47, 28.43], [-8.86, 4.46, 27.55], [-4.04, -0.64, 27.34], [-7.46, -0.64, 26.11], [-5.44, 4.46, 25.89], [-2.8, 4.46, 25.02], [-4.8, -0.63, 24.11], [-7.18, 4.42, 23.72], [-8.8, -0.53, 22.53], [-3.93, 4.43, 22.2], [-6.21, -0.65, 21.83], [-8.11, 4.51, 20.4], [-5.52, 4.46, 20.02], [-3.54, -0.56, 19.86], [-0.36, 6.15, 33.52], [-9.21, 1.07, 33.62], [-11.87, 1.07, 32.76], [-9.8, 2.77, 31.76], [-0.7, 4.46, 31.46], [-12.43, 2.76, 30.65], [-10.52, 1.07, 29.67], [-1.43, 6.15, 29.38], [-13.07, 1.08, 28.43], [-2.01, 4.46, 27.55], [-10.88, 2.75, 27.34], [-0.62, 6.14, 26.11], [-12.28, 1.07, 25.89], [-9.65, 1.07, 25.02], [-11.64, 2.76, 24.08], [-0.24, 4.46, 23.83], [-1.97, 6.03, 22.5], [-10.75, 1.07, 22.16], [-13.07, 2.68, 21.77], [-1.37, 4.37, 20.04], [-12.34, 1.09, 19.95], [-10.36, 2.86, 19.66], [-7.21, 2.76, 33.52], [-2.37, 1.07, 33.62], [-5.03, 1.07, 32.76], [-2.95, 2.77, 31.76], [-7.54, 1.07, 31.46], [-5.59, 2.76, 30.65], [-3.67, 1.07, 29.67], [-8.28, 2.76, 29.38], [-6.23, 1.08, 28.43], [-8.86, 1.07, 27.55], [-4.04, 2.75, 27.34], [-7.46, 2.75, 26.11], [-5.44, 1.07, 25.89], [-2.8, 1.07, 25.02], [-4.81, 2.76, 24.1], [-7.07, 1.07, 23.82], [-8.82, 2.62, 22.44], [-3.83, 1.08, 22.24], [-6.23, 2.76, 21.78], [-8.07, 0.89, 19.94], [-5.49, 1.04, 20.18], [-3.6, 2.66, 19.67]], "largest_force_eV_per_A": 0.042}, "run_times": ["structure search with the learned potential PET-MAD and D3 (172 atoms): 305 s on 16 vCPUs (Intel Xeon).", "r²SCAN+rVV10 relaxation of a slab in our DFT code, 3 runs (84 to 172 atoms): 222 to 1,899 s each on 16 vCPUs (AMD EPYC, Intel Xeon).", "r²SCAN+rVV10 single point of a slab in our DFT code (172 atoms): 243 s on 60 vCPUs (Intel Xeon).", "r²SCAN+rVV10 single point of a slab in our DFT code, 2 runs (84 to 88 atoms): 100 to 190 s each on 16 vCPUs (AMD EPYC)."]}